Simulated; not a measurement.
{"formula": "Ti3Mn2RuSi3", "space_group": "Amm2", "property": "magnetic ground state among collinear orders", "method": {"name": "r²SCAN", "program": "dft", "known_error": "On metals of V to Ni other than oxides and halides in our tests, it told rightly whether a magnet has a net moment or is an antiferromagnet in 82 of 96, made strong magnets' net moments 14% too large on average, and gave moments to 13 of 22 that have no magnetic order. Its competing phases and elements may have used any of our builds. Put on one zero, their energies agreed within 0.13 meV per atom in nine of ten, but about one magnetic run in fifty ended in another state."}, "notes": ["The moments are spins alone, and a site's is that within a sphere whose radius is about 0.4 of its atom's shortest bond.", "A label such as Ti2 counts that element's sites, in the structure's order.", "The polarisation is averaged over about 0.1 eV.", "Moments that are too large can reverse the polarisation's sign, as they do in iron.", "In our tests r²SCAN made most magnetic metals' net moments too large, a few by over half. A weak moment can be several times too large, and even a large one may not be real."], "caution": "Some of these results are doubtful; see the notes after them.", "structure": {"cell": {"a": 3.369, "b": 11.249, "c": 6.54}, "sites": [["Ti", "2a", 0, 0, 0], ["Ti", "4d", 0, 0.2084, 0.3851], ["Mn", "4e", 0.5, 0.1286, 0.7194], ["Ru", "2b", 0.5, 0, 0.3433], ["Si", "2a", 0, 0, 0.5993], ["Si", "4e", 0.5, 0.1659, 0.091]], "relaxed_in": "r²SCAN", "starting_structure": "a calculated one from the Open Quantum Materials Database"}, "values": {"magnetic_order": "ferrimagnetic", "kind_of_order_is_decided_in_this_method": true, "net_moment_μB_per_formula_unit": 0.25, "magnetisation_T": 0.023, "site_moments_μB": {"Ti2": [0.4, -0.4], "Mn": [2.3, -2.3], "Ru": 0.24}, "spin_polarisation_at_fermi_level_percent": 3, "list_of_orders": [{"order": "the ground state's order (spins opposed in all of the Mn–Mn pairs at 2.89 Å, none at 3.37 Å and none at 4.26 Å)", "energy_meV_per_magnetic_atom": -71}, {"order": "spins opposed in all of the Mn–Mn pairs at 2.89 Å, none at 3.37 Å and all at 4.26 Å", "energy_meV_per_magnetic_atom": -43}, {"order": "parallel spins", "energy_meV_per_magnetic_atom": 0}, {"order": "spins opposed in all of the Mn–Mn pairs at 2.89 Å, all at 3.37 Å and none at 4.26 Å (1.3 μB on Mn)", "energy_meV_per_magnetic_atom": 65}]}, "ground_state": {"method": "r²SCAN", "program": "dft", "energy_above_hull_meV_per_atom": 30}, "notes_on_the_results": {"notes": ["By their coarse meshes of k-points, the list's energies can be several meV off.", "Spins are opposed in all of the Mn–Mn pairs at 2.89 Å and in none at 3.37 Å.", "This is the lowest state found from 21 collinear starts. The list's distances and energies, per Mn, are from rougher runs with fewer k-points, on one structure close to the final one. With the two compared states relaxed and with the full k-points, this state lies 54 meV per Mn below parallel spins. The list leaves out further states, from +77 up."]}}